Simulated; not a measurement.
{"formula": "Co2Te2BrCl", "space_group": "Pmm2", "property": "electric field gradients and quadrupole couplings", "method": {"name": "r²SCAN+rVV10", "program": "dft", "known_error": "In our tests on 74 crystals, none a known magnet or with a U, 83 quadrupole couplings lay typically 10% from the measured ones, but small ones can be far off, and in four salts with nearly degenerate d orbitals Fe's Mössbauer splittings were mostly 1.6 to 3 times too large."}, "notes": ["The gradients are for atoms at rest. Vzz is the tensor's principal value of largest size. A coupling is the size of eQVzz/h, for the isotope's tabulated quadrupole moment Q (Stone, IAEA, INDC(NDS)-0833, 2021). A site's number counts its element's sites in the structure's order.", "Spin–orbit coupling is left out, which can move the gradients at and beside Te. In our tests it moved some heavy elements' by next to nothing, and Bi's in Bi₂Se₃ by over half.", "The gradients are those of the magnetic state, whose order, uneven filling of the orbitals or slight distortion can give a site a gradient or an asymmetry that the structure's symmetry forbids. Where it makes a site's atoms differ, the largest is given. An NQR line leaves out the hyperfine field of that order, which would split it.", "The remaining notes are on the crystal's structure and ground state.", "Without a U, r²SCAN+rVV10 can turn an insulating oxide or halide with moments into a metal.", "r²SCAN+rVV10 can give a metal moments that are too large, or that the real one lacks, and can choose the wrong order."], "caution": "Some of these results are doubtful; see the notes after them.", "structure": {"cell": {"a": 3.558, "b": 5.152, "c": 7.286}, "sites": [["Co", "1a", 0, 0, 0], ["Co", "1d", 0.5, 0.5, 0.3099], ["Te", "1b", 0, 0.5, 0.0695], ["Te", "1c", 0.5, 0, 0.2407], ["Br", "1b", 0, 0.5, 0.5333], ["Cl", "1c", 0.5, 0, 0.7957]], "relaxed_in": "r²SCAN+rVV10", "starting_structure": "a calculated one, made by putting other elements into a structure from the Materials Project or the Crystallography Open Database and relaxing it with the learned potential PET-OMat"}, "values": {"sites": {"Co1": {"Vzz_1e21_V_per_m2": -4.21, "asymmetry": 0.81, "isotope": "59Co", "quadrupole_coupling_size_MHz": 42.7, "highest_NQR_line_MHz": 8.52}, "Co2": {"Vzz_1e21_V_per_m2": -4.55, "asymmetry": 0.81, "isotope": "59Co", "quadrupole_coupling_size_MHz": 46.2, "highest_NQR_line_MHz": 9.21}, "Te1": {"Vzz_1e21_V_per_m2": -21.8, "asymmetry": 0.8}, "Te2": {"Vzz_1e21_V_per_m2": -22.7, "asymmetry": 0.77}, "Br": {"Vzz_1e21_V_per_m2": -20.8, "asymmetry": 0.07, "isotope": "79Br", "quadrupole_coupling_size_MHz": 155, "highest_NQR_line_MHz": 77.8}, "Cl": {"Vzz_1e21_V_per_m2": -9.89, "asymmetry": 0.53, "Vzz_axis": "along b", "isotope": "35Cl", "quadrupole_coupling_size_MHz": 19.5, "highest_NQR_line_MHz": 10.2}}}, "ground_state": {"method": "r²SCAN+rVV10", "program": "dft", "energy_above_hull_meV_per_atom": 154, "magnetic_order": "antiferromagnetic"}, "notes_on_the_results": {"notes": ["By Löwdin's projections, Cl's p orbital along the axis of Vzz holds 1.93 electrons, and the two across it 1.77 each on average. These counts move charge from anions to cations, so they compare only between sites with like neighbours, and to about 0.03 electron. In our tests an imbalance of under 0.2 electron followed the gradient poorly.", "At Co1, Co2, Te1, Te2 and Br, a coarser mesh of k-points may change the gradient by up to a quarter, or by 0.04 × 10²¹ V/m² where it is small.", "Where the asymmetry is near 1, Vzz's sign and axis say little.", "The remaining notes are on the crystal's structure and ground state.", "The crystal's relaxation moved far from the starting structure.", "In its magnetic order, a distortion shifts atoms by up to 0.01 Å, which is averaged out in the structure that is given."]}, "run_times": {"this_property": ["r²SCAN+rVV10 single point with electric field gradients, 2 runs (12 atoms, spin-polarised): 1.9 min (336 k-points) and 5.1 min (720 k-points) on 16 vCPUs (Intel Xeon).", "r²SCAN+rVV10 single point (12 atoms, 320 k-points, spin-polarised): 3.2 min on 16 vCPUs (Intel Xeon).", "Together these used 2.7 vCPU-hours."]}}